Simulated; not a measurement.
{"formula": "LiGa4I5", "space_group": "I4", "property": "effective masses", "method": {"name": "r²SCAN+rVV10 without spin–orbit coupling or phonons, as the bare bands' conductivity masses, averaged over each edge's carriers at 300 K", "program": "The DFT code and BoltzTraP2 26.3.1", "known_error": "In our tests against HSE06 with spin–orbit coupling, r²SCAN's mean masses were 8% off for the electrons of 12 semiconductors and 13% off for the holes of nine, which were mostly too light."}, "notes": ["A carrier's mass is the harmonic mean over directions.", "The distance to the next band is the least at one k-point, among the states within 0.1 eV of the edge.", "Spin–orbit coupling on its heavy atoms can change the masses markedly.", "Coordinates of k are in the reciprocal axes of the conventional cell.", "The remaining notes are on the crystal's structure and ground state.", "The gap of a halide in r²SCAN+rVV10 is typically 25 to 35% too narrow, by our tests."], "values": {"electron_mass_mₑ": 0.34, "electron_masses_by_direction_mₑ": {"in the ab plane": 0.38, "along c": 0.28}, "electron_density_of_states_mass_mₑ": 0.85, "effective_density_of_conduction_states_at_300_K_per_cm3": 2e+19, "conduction_bottom_at": "zone-boundary point k = (0.5, 0, 0.5)", "distance_to_the_next_conduction_band_eV": 0.48, "hole_mass_mₑ": 0.5, "hole_masses_by_direction_mₑ": {"in the ab plane": 0.63, "along c": 0.35}, "hole_density_of_states_mass_mₑ": 2.1, "effective_density_of_valence_states_at_300_K_per_cm3": 7.5e+19, "valence_top_at": "near k = (0.1, 0.58, 0.46)", "distance_to_the_next_valence_band_eV": 0.23}, "structure": {"cell": {"a": 10.118, "c": 6.456}, "sites": [["Li", "2a", 0, 0, 0], ["Ga", "8c", 0.1001, 0.3, 0.5341], ["I", "2a", 0, 0, 0.5398], ["I", "8c", 0.099, 0.2795, 0.0349]], "relaxed_in": "r²SCAN+rVV10", "starting_structure": "a calculated one from the Alexandria database"}, "ground_state": {"method": "r²SCAN+rVV10", "program": "dft", "energy_above_hull_meV_per_atom": 109, "magnetic_order": "none"}, "notes_on_the_results": {"notes": ["The valence band comes within 0.02 eV of its top at the zone-boundary point k = (0.5, 0, 0.5) too."]}, "run_times": {"this_property": ["r²SCAN+rVV10 single point with band energies, 2 runs (10 atoms, 32 k-points): 13 s (bands at 1 k-point) and 21 s (bands at 28 k-points) on 4 vCPUs (Intel Xeon).", "r²SCAN+rVV10 single point with band energies, 5 runs (10 atoms, 32 k-points): from 29 s (bands at 164 k-points) to 76 s (bands at 249 k-points) on 16 vCPUs (Intel Xeon), summing to 4.0 min.", "BoltzTraP2, band interpolation and Boltzmann transport (10 atoms, 6 bands, 684 irreducible k-points): 22 s on 4 vCPUs (AMD EPYC).", "Together these used 67 vCPU-minutes."]}}